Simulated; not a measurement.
{"formula": "VFeP", "space_group": "Pnma", "property": "shifts of the vibrations at Γ with pressure", "method": {"name": "harmonic modes at Γ, from force constants by displacements in r²SCAN, in cells with 2% less and more volume, with the shape and atoms relaxed, in the same magnetic order", "program": "The DFT code, with our own scripts for the modes and their slopes", "known_error": "In our only test on a metal, Sb, the slope was nearly twice the measured one, while in 14 insulators without moments, half of 62 measured slopes, all under 10 cm⁻¹ per GPa, were met within 0.4."}, "notes": ["A Grüneisen parameter is −d ln ν/d ln V, and a slope is that times the frequency over the bulk modulus, both at zero pressure and 0 K.", "In our tests, two codes' Grüneisen parameters differed by up to 0.15 for lines above 170 cm⁻¹, and mostly by up to 0.4 for those from 90 to 150, and none under 90 was compared. For a line near 90 cm⁻¹ that pressure softens fast, they were −5.9 and −4.4.", "In our tests on 20 non-magnetic metals in r²SCAN, 1.5 times the k-points along each axis changed the highest line's Grüneisen parameter by 3% or less in 18, and by 10 and 14% in the other two.", "The k-points can move a metal's low modes far: in our tests a denser mesh raised one by half in one metal, and made a large imaginary one real in another."], "caution": "Some of these results are doubtful; see the notes after them.", "values": {"highest_mode_slope_cm-1_per_GPa": 3.6, "highest_mode_gruneisen_parameter": 1.74, "least_gruneisen_parameter_of_modes_from_50_cm-1": 0.1, "modes": [{"frequency_cm-1": 167, "symmetry": "Au", "allowed_in": "neither Raman nor infrared", "gruneisen_parameter": 0.1, "slope_cm-1_per_GPa": 0.1, "kinetic_energy_and_motion": "Fe 64%, V 21%, P 15%"}, {"frequency_cm-1": 187, "symmetry": "B1g", "allowed_in": "Raman", "gruneisen_parameter": 1.36, "slope_cm-1_per_GPa": 1.1, "kinetic_energy_and_motion": "V 85%"}, {"frequency_cm-1": 189, "symmetry": "Ag", "allowed_in": "Raman", "gruneisen_parameter": 1.29, "slope_cm-1_per_GPa": 1.1, "kinetic_energy_and_motion": "V 40%, Fe 31%, P 30%"}, {"frequency_cm-1": 198, "symmetry": "B1u", "allowed_in": "infrared", "gruneisen_parameter": 0.7, "slope_cm-1_per_GPa": 0.6, "kinetic_energy_and_motion": "Fe 42%, V 40%, P 18%"}, {"frequency_cm-1": 203, "symmetry": "Au", "allowed_in": "neither Raman nor infrared", "gruneisen_parameter": 1.73, "slope_cm-1_per_GPa": 1.6, "kinetic_energy_and_motion": "V 79%, Fe 16%"}, {"frequency_cm-1": 212, "symmetry": "B3g", "allowed_in": "Raman", "gruneisen_parameter": 1.95, "slope_cm-1_per_GPa": 1.9, "kinetic_energy_and_motion": "V 98%"}, {"frequency_cm-1": 219, "symmetry": "B2g", "allowed_in": "Raman", "gruneisen_parameter": 3.6, "slope_cm-1_per_GPa": 3.6, "kinetic_energy_and_motion": "V 76%"}, {"frequency_cm-1": 226, "symmetry": "Ag", "allowed_in": "Raman", "gruneisen_parameter": 1.84, "slope_cm-1_per_GPa": 1.9, "kinetic_energy_and_motion": "V 73%"}, {"frequency_cm-1": 227, "symmetry": "B3u", "allowed_in": "infrared", "gruneisen_parameter": 1.12, "slope_cm-1_per_GPa": 1.1, "kinetic_energy_and_motion": "V 74%, Fe 25%"}, {"frequency_cm-1": 233, "symmetry": "B2u", "allowed_in": "infrared", "gruneisen_parameter": 2.02, "slope_cm-1_per_GPa": 2.1, "kinetic_energy_and_motion": "V 57%, Fe 42%"}, {"frequency_cm-1": 248, "symmetry": "B2g", "allowed_in": "Raman", "gruneisen_parameter": 2.68, "slope_cm-1_per_GPa": 3.0, "kinetic_energy_and_motion": "V 78%, Fe 18%"}, {"frequency_cm-1": 252, "symmetry": "B3g", "allowed_in": "Raman", "gruneisen_parameter": 1.41, "slope_cm-1_per_GPa": 1.6, "kinetic_energy_and_motion": "Fe 70%, P 29%"}, {"frequency_cm-1": 268, "symmetry": "B1g", "allowed_in": "Raman", "gruneisen_parameter": 1.02, "slope_cm-1_per_GPa": 1.2, "kinetic_energy_and_motion": "Fe 74%, P 18%"}, {"frequency_cm-1": 270, "symmetry": "Ag", "allowed_in": "Raman", "gruneisen_parameter": 1.39, "slope_cm-1_per_GPa": 1.7, "kinetic_energy_and_motion": "Fe 49%, V 49%"}, {"frequency_cm-1": 272, "symmetry": "B3u", "allowed_in": "infrared", "gruneisen_parameter": 1.46, "slope_cm-1_per_GPa": 1.8, "kinetic_energy_and_motion": "V 47%, Fe 41%"}, {"frequency_cm-1": 284, "symmetry": "B1u", "allowed_in": "infrared", "gruneisen_parameter": 1.73, "slope_cm-1_per_GPa": 2.2, "kinetic_energy_and_motion": "Fe 49%, V 47%"}, {"frequency_cm-1": 286, "symmetry": "B2g", "allowed_in": "Raman", "gruneisen_parameter": 2.24, "slope_cm-1_per_GPa": 2.9, "kinetic_energy_and_motion": "Fe 71%, V 27%"}, {"frequency_cm-1": 289, "symmetry": "B1u", "allowed_in": "infrared", "gruneisen_parameter": 1.95, "slope_cm-1_per_GPa": 2.5, "kinetic_energy_and_motion": "V 61%, Fe 38%"}, {"frequency_cm-1": 295, "symmetry": "B3u", "allowed_in": "infrared", "gruneisen_parameter": 1.91, "slope_cm-1_per_GPa": 2.5, "kinetic_energy_and_motion": "Fe 74%, V 25%"}, {"frequency_cm-1": 303, "symmetry": "Ag", "allowed_in": "Raman", "gruneisen_parameter": 1.89, "slope_cm-1_per_GPa": 2.6, "kinetic_energy_and_motion": "Fe 70%, V 16%"}, {"frequency_cm-1": 333, "symmetry": "B2g", "allowed_in": "Raman", "gruneisen_parameter": 1.35, "slope_cm-1_per_GPa": 2.0, "kinetic_energy_and_motion": "Fe 80%, P 15%"}, {"frequency_cm-1": 394, "symmetry": "B3u", "allowed_in": "infrared", "gruneisen_parameter": 1.78, "slope_cm-1_per_GPa": 3.2, "kinetic_energy_and_motion": "P 83%, V 16%"}, {"frequency_cm-1": 403, "symmetry": "Ag", "allowed_in": "Raman", "gruneisen_parameter": 1.79, "slope_cm-1_per_GPa": 3.2, "kinetic_energy_and_motion": "P 70%, V 21%"}, {"frequency_cm-1": 411, "symmetry": "B2g", "allowed_in": "Raman", "gruneisen_parameter": 1.85, "slope_cm-1_per_GPa": 3.4, "kinetic_energy_and_motion": "P 83%, Fe 16%; stretches Fe–P"}, {"frequency_cm-1": 418, "symmetry": "B1u", "allowed_in": "infrared", "gruneisen_parameter": 1.72, "slope_cm-1_per_GPa": 3.2, "kinetic_energy_and_motion": "P 80%; stretches Fe–P"}, {"frequency_cm-1": 430, "symmetry": "Au", "allowed_in": "neither Raman nor infrared", "gruneisen_parameter": 1.64, "slope_cm-1_per_GPa": 3.2, "kinetic_energy_and_motion": "P 80%, Fe 20%; stretches Fe–P"}, {"frequency_cm-1": 434, "symmetry": "B3u", "allowed_in": "infrared", "gruneisen_parameter": 1.81, "slope_cm-1_per_GPa": 3.5, "kinetic_energy_and_motion": "P 80%, Fe 19%; stretches Fe–P"}, {"frequency_cm-1": 440, "symmetry": "B1u", "allowed_in": "infrared", "gruneisen_parameter": 1.83, "slope_cm-1_per_GPa": 3.6, "kinetic_energy_and_motion": "P 74%, Fe 23%; stretches Fe–P"}, {"frequency_cm-1": 446, "symmetry": "Ag", "allowed_in": "Raman", "gruneisen_parameter": 1.87, "slope_cm-1_per_GPa": 3.8, "kinetic_energy_and_motion": "P 71%, Fe 27%; stretches Fe–P"}, {"frequency_cm-1": 447, "symmetry": "B3g", "allowed_in": "Raman", "gruneisen_parameter": 1.65, "slope_cm-1_per_GPa": 3.3, "kinetic_energy_and_motion": "P 71%, Fe 28%; stretches Fe–P"}, {"frequency_cm-1": 448, "symmetry": "B2g", "allowed_in": "Raman", "gruneisen_parameter": 2.06, "slope_cm-1_per_GPa": 4.2, "kinetic_energy_and_motion": "P 82%; stretches Fe–P"}, {"frequency_cm-1": 449, "symmetry": "B2u", "allowed_in": "infrared", "gruneisen_parameter": 1.61, "slope_cm-1_per_GPa": 3.3, "kinetic_energy_and_motion": "P 77%, Fe 17%; stretches Fe–P"}, {"frequency_cm-1": 459, "symmetry": "B1g", "allowed_in": "Raman", "gruneisen_parameter": 1.74, "slope_cm-1_per_GPa": 3.6, "kinetic_energy_and_motion": "P 67%, Fe 25%; stretches Fe–P"}], "bulk_modulus_GPa": 222, "percent_change_of_axes_for_1_percent_of_volume": {"a": 0.29, "b": 0.46, "c": 0.25}}, "structure": {"cell": {"a": 5.856, "b": 3.486, "c": 6.623}, "sites": [["V", "4c", 0.0234, 0.25, 0.1761], ["Fe", "4c", 0.1428, 0.25, 0.5628], ["P", "4c", 0.2707, 0.25, 0.8782]], "relaxed_in": "r²SCAN", "starting_structure": "a calculated one from the Materials Project"}, "ground_state": {"method": "r²SCAN", "program": "dft", "energy_above_hull_meV_per_atom": 0, "magnetic_order": "antiferromagnetic"}, "notes_on_the_results": {"notes": ["If it's really a metal, free electrons largely hide the infrared lines.", "A separate calculation of its harmonic spectrum, by frozen waves, found no imaginary mode at its own wavevectors.", "The remaining notes are on the crystal's structure and ground state.", "Learned potentials relaxed some other structures of this formula and put them higher, and DFT didn't calculate them, so one may still be lower.", "DFT often gives a metal weak moments that the real one lacks, so this one's may not be real."]}, "run_times": {"this_property": ["r²SCAN relaxation in a fixed cell, 7 runs (12 atoms, 600 k-points, spin-polarised): from 35 s (1 step) to 93 s (4 steps) on 16 vCPUs (AMD EPYC), summing to 7.0 min.", "r²SCAN finite-difference Γ-point phonons with their ground state, 3 runs (12 atoms, 600 k-points, spin-polarised): 54 to 63 min each on 16 vCPUs (AMD EPYC), summing to 2.9 h.", "Together these used 48 vCPU-hours."]}}